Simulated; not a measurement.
{"material": "amorphous SiO₂/largely crystalline HfO₂ with an oxide layer of 75% Sn and 25% Sr", "family": "dipole layers between amorphous silica and largely crystalline hafnia", "design": {"dopant": "Sr", "codopant": "Sn", "share": 75}, "added_cations_1e14_per_cm2": {"Sn": 5.44, "Sr": 1.81}, "method": "Learned potentials made this structure. NEP89 quenched the two films, and PET-MAD relaxed them, and then, with every mass set to 25 u, melted the middle of the stack at 5000 K, held it at 3200 K for 4.5 ps, cooled it to 1400 K in 9 ps and then to 100 K, and relaxed it. r²SCAN at 500 eV (PAW, Γ point, dipole correction) then relaxed it for up to 12 steps, towards 0.12 eV/Å. Atoms tagged 0 stayed where the potentials put them, and those tagged 2 moved as one body. The undoped stacks' and crystalline oxides' values were calculated beforehand in the DFT code, with the same PAW files. A threshold shift is the vacuum step of a blank, which is the same stack with a layer of HfO₂, less this stack's.", "check_against_measurements": "This method missed its check: for six elements, differences between mean shifts were 0.32 V off, where 0.25 was allowed and predicting no change gives 0.44. That supports a large change's direction, and not its size. The other quantities are unchecked. No measured shift was compared for Sn. Measured with Sr alone, in other stacks: the most negative of five caps of unknown dose (Kirsch et al., Applied Physics Letters, 2008), whose shifts were 0.25 to 0.6 V in size (Sivasubramani et al., VLSI Symposium 2007).", "limits": "There is no silicon channel, gate metal or fixed charge, and the layer was put at the interface by hand. The potentials have no explicit long-range electrostatics. PET-MAD's energies favour large dipoles more than r²SCAN's do, so it probably exaggerates differences between layers. The slab's free faces can set its gap. The melt's height is fixed by an assumed volume for each oxide, which the added thickness mostly repeats.", "note": "This is one small glass. Its step scatters from glass to glass by 0.6 to 1.2 V, depending on the layer, so only the mean of many is a prediction. A state's shares are as the DFT code divides it among the atoms, and another division would give other shares.", "zero_of_the_shifts": "The blank only adds HfO₂ to HfO₂, which should shift nothing, yet its vacuum step lies 0.26 ± 0.05 V from that of the stack with no layer, for an unknown cause. So the zero of these shifts is unsure by about that much, and those from the blank were mostly more negative than the measured ones.", "threshold_shift_of_all_cells_V": {"mean": -0.288, "standard_error": 0.073, "cells": 123, "mean_from_the_stack_with_no_layer": -0.022}, "r2SCAN": {"vacuum_step_hafnia_less_silica_eV": -0.47, "slab_gap_eV": 2.256, "highest_filled_state_shares": {"O": 0.95, "Si": 0.0, "Hf": 0.05, "Sn": 0.0, "Sr": 0.0}, "lowest_empty_state_shares": {"O": 0.55, "Si": 0.05, "Hf": 0.01, "Sn": 0.38, "Sr": 0.01}, "threshold_shift_V": -1.114, "largest_force_left_eV_per_angstrom": 0.062, "dopants": {"Sn": {"effective_coordination_number": 4.52, "oxygen_bond_angstrom": 2.011, "share_of_its_oxygens_on_Si": 0.59, "share_of_its_oxygens_on_Hf": 0.27}, "Sr": {"effective_coordination_number": 5.97, "oxygen_bond_angstrom": 2.631, "share_of_its_oxygens_on_Si": 0.54, "share_of_its_oxygens_on_Hf": 0.54}}, "Si_O_Si_bridges": 41, "oxygens_on_one_Si": 14, "O_O_bonds": 0}, "structure_from_the_learned_potentials": {"cell_angstrom": [10.5, 10.5, 29.0], "elements": "O O Si O O O O Si O O O Si O O O Si O Si Si O O O O O O O Si O Si Si O O O Si O O Si O Si O Si O O O O Si O O Si O Si O O O O Si O O Si O O Si Si O O Si Si O Si Si O O O Hf O Hf O Hf Hf Hf Hf Hf O O O O O Hf O O O O O O O Hf O Hf O Hf O Hf O O Hf O Hf O Hf O O O Hf O O O O Hf O O O O O Hf O Hf Hf O O O Hf O Hf O O O O Hf O Hf O O O O O O Sn Sn Sn O O Sr Sn O O O O O O O Sn O Sn O Sr O", "tags": "0111011001111001111101001101100101010000011001100000110001111011000011011112221212222212111212112221222111221211112221221212112112111111222221211111111111111111111111", "positions_angstrom": [[8.967, 6.445, 8.147], [9.576, 8.218, 11.628], [5.89, 0.955, 13.095], [4.974, 6.994, 9.469], [9.405, 0.626, 8.033], [2.678, 3.34, 14.113], [9.128, 4.982, 10.241], [9.169, 3.607, 6.278], [5.308, 5.463, 5.319], [7.432, 1.367, 13.415], [5.572, 10.027, 13.852], [5.975, 7.645, 10.533], [5.583, 1.108, 11.498], [7.286, 8.563, 7.91], [1.901, 3.538, 7.56], [10.013, 9.372, 10.614], [8.389, 2.552, 10.042], [2.064, 4.345, 8.972], [8.545, 1.067, 9.398], [3.028, 9.47, 9.744], [4.008, 9.13, 7.4], [3.653, 4.729, 9.124], [6.119, 5.39, 7.752], [0.86, 5.498, 8.82], [2.188, 7.644, 11.54], [9.402, 9.893, 13.595], [3.455, 10.267, 8.395], [3.063, 7.37, 14.068], [2.406, 9.234, 11.217], [6.698, 5.622, 6.2], [3.082, 10.198, 5.238], [9.156, 0.274, 10.713], [2.336, 0.606, 7.571], [9.602, 8.338, 13.246], [7.866, 4.524, 5.853], [4.963, 1.942, 14.067], [9.377, 0.523, 6.406], [7.292, 7.122, 5.844], [1.704, 3.716, 5.957], [3.676, 7.601, 5.104], [1.979, 0.696, 5.976], [0.954, 9.919, 11.006], [5.665, 6.774, 11.87], [3.804, 6.419, 7.284], [4.608, 0.813, 8.918], [3.594, 2.278, 14.896], [5.656, 9.24, 10.571], [8.884, 2.026, 5.954], [8.414, 7.812, 8.821], [9.402, 3.874, 7.863], [4.685, 5.792, 8.475], [0.396, 0.261, 5.828], [1.73, 3.512, 10.323], [1.45, 5.482, 13.001], [2.661, 4.949, 5.394], [9.754, 5.168, 8.768], [0.123, 4.007, 5.596], [3.832, 2.956, 16.341], [1.843, 7.048, 13.022], [6.576, 4.415, 10.998], [7.536, 7.457, 10.142], [7.172, 8.71, 6.277], [8.127, 3.902, 10.91], [7.04, 0.556, 9.229], [8.358, 9.813, 5.908], [4.127, 9.036, 5.783], [3.829, 6.07, 5.701], [2.122, 2.226, 5.4], [5.525, 5.13, 12.11], [5.686, 0.297, 10.071], [5.762, 9.239, 5.611], [9.712, 8.724, 9.162], [0.627, 2.239, 12.639], [7.352, 3.15, 18.576], [2.698, 6.741, 17.72], [3.924, 9.432, 22.361], [0.423, 5.551, 23.841], [2.172, 1.596, 23.465], [3.964, 8.283, 18.131], [7.42, 4.188, 22.371], [5.666, 5.851, 19.771], [2.173, 6.848, 23.469], [9.163, 5.599, 21.89], [7.425, 7.996, 23.896], [9.16, 0.348, 21.878], [0.422, 7.994, 23.892], [7.377, 9.682, 20.287], [0.422, 4.185, 22.367], [2.225, 4.215, 18.342], [8.921, 9.792, 18.258], [0.273, 9.665, 20.116], [5.675, 8.318, 22.08], [5.711, 1.872, 18.166], [2.171, 5.598, 21.886], [7.397, 1.7, 20.007], [0.175, 8.643, 18.281], [7.42, 2.743, 23.894], [7.422, 9.434, 22.362], [9.169, 3.072, 22.078], [9.239, 5.849, 19.675], [9.171, 8.318, 22.077], [0.421, 9.433, 22.363], [7.417, 0.301, 23.836], [0.387, 4.484, 20.228], [7.395, 8.373, 18.712], [0.707, 3.098, 16.541], [9.168, 1.598, 23.464], [5.67, 3.072, 22.08], [2.187, 0.344, 19.76], [5.674, 5.6, 21.888], [3.8, 1.687, 19.788], [7.473, 6.942, 20.118], [0.496, 3.082, 18.737], [9.056, 7.28, 18.118], [3.924, 0.298, 23.834], [2.174, 3.069, 22.075], [0.422, 2.742, 23.887], [9.141, 0.617, 19.796], [5.669, 0.349, 21.876], [3.923, 7.993, 23.892], [5.868, 9.741, 18.174], [2.172, 8.319, 22.077], [9.257, 1.977, 18.195], [5.674, 6.847, 23.474], [4.008, 9.698, 20.179], [4.052, 3.162, 18.429], [5.67, 1.594, 23.464], [9.732, 1.551, 15.16], [3.968, 4.442, 20.197], [0.414, 0.301, 23.834], [5.622, 0.51, 19.75], [0.455, 1.674, 20.151], [2.302, 5.855, 19.629], [2.738, 0.835, 15.072], [2.186, 9.268, 18.498], [1.82, 1.45, 18.024], [7.419, 5.552, 23.852], [9.171, 6.849, 23.473], [3.919, 2.741, 23.894], [3.922, 4.185, 22.368], [2.169, 0.346, 21.882], [5.673, 4.405, 18.32], [3.922, 5.551, 23.843], [3.947, 7.001, 19.925], [9.264, 4.423, 18.135], [5.798, 7.187, 18.171], [9.263, 3.318, 16.173], [8.187, 5.362, 13.681], [3.722, 9.286, 14.33], [0.559, 6.942, 19.561], [3.139, 9.895, 12.498], [2.168, 5.152, 15.875], [9.451, 1.351, 13.144], [4.047, 4.527, 12.031], [9.464, 4.915, 15.059], [4.128, 9.026, 16.21], [6.272, 4.972, 13.576], [0.576, 7.828, 13.712], [7.396, 2.952, 16.474], [7.501, 4.454, 20.174], [2.088, 3.734, 12.25], [8.448, 7.306, 13.749], [0.999, 0.966, 16.21], [8.666, 3.794, 12.46], [6.51, 0.644, 16.163], [0.495, 9.612, 16.509]]}, "structure_after_r2SCAN": {"cell_angstrom": [10.5, 10.5, 29.0], "elements": "O O Si O O O O Si O O O Si O O O Si O Si Si O O O O O O O Si O Si Si O O O Si O O Si O Si O Si O O O O Si O O Si O Si O O O O Si O O Si O O Si Si O O Si Si O Si Si O O O Hf O Hf O Hf Hf Hf Hf Hf O O O O O Hf O O O O O O O Hf O Hf O Hf O Hf O O Hf O Hf O Hf O O O Hf O O O O Hf O O O O O Hf O Hf Hf O O O Hf O Hf O O O O Hf O Hf O O O O O O Sn Sn Sn O O Sr Sn O O O O O O O Sn O Sn O Sr O", "tags": "0111011001111001111101001101100101010000011001100000110001111011000011011112221212222212111212112221222111221211112221221212112112111111222221211111111111111111111111", "positions_angstrom": [[8.967, 6.445, 8.147], [9.593, 8.118, 11.59], [6.203, 0.861, 12.909], [4.981, 6.981, 9.477], [9.405, 0.626, 8.033], [3.003, 3.112, 13.921], [9.182, 4.954, 10.246], [9.169, 3.607, 6.278], [5.308, 5.463, 5.319], [7.761, 1.218, 13.185], [5.855, 9.914, 13.568], [5.986, 7.644, 10.529], [5.752, 1.139, 11.375], [7.286, 8.563, 7.91], [1.901, 3.538, 7.56], [10.05, 9.29, 10.613], [8.416, 2.515, 10.064], [2.069, 4.353, 8.956], [8.583, 1.044, 9.409], [2.994, 9.456, 9.709], [4.008, 9.13, 7.4], [3.656, 4.727, 9.104], [6.119, 5.39, 7.752], [0.86, 5.498, 8.82], [2.284, 7.545, 11.475], [9.55, 9.728, 13.6], [3.455, 10.267, 8.395], [3.217, 7.314, 13.984], [2.464, 9.145, 11.198], [6.698, 5.622, 6.2], [3.082, 10.198, 5.238], [9.233, 0.231, 10.716], [2.336, 0.606, 7.571], [9.692, 8.172, 13.214], [7.866, 4.524, 5.853], [5.404, 1.884, 13.907], [9.377, 0.523, 6.406], [7.292, 7.122, 5.844], [1.704, 3.716, 5.957], [3.676, 7.601, 5.104], [1.979, 0.696, 5.976], [0.982, 9.811, 11.087], [5.707, 6.791, 11.879], [3.804, 6.419, 7.284], [4.608, 0.813, 8.918], [4.024, 2.155, 14.703], [5.651, 9.234, 10.519], [8.884, 2.026, 5.954], [8.414, 7.812, 8.821], [9.402, 3.874, 7.863], [4.685, 5.792, 8.475], [0.396, 0.261, 5.828], [1.774, 3.484, 10.281], [1.688, 5.356, 12.993], [2.661, 4.949, 5.394], [9.754, 5.168, 8.768], [0.123, 4.007, 5.596], [4.347, 2.899, 16.086], [1.983, 6.942, 12.969], [6.662, 4.44, 10.992], [7.545, 7.464, 10.139], [7.172, 8.71, 6.277], [8.193, 3.88, 10.934], [7.102, 0.492, 9.17], [8.358, 9.813, 5.908], [4.127, 9.036, 5.783], [3.829, 6.07, 5.701], [2.122, 2.226, 5.4], [5.62, 5.139, 12.099], [5.737, 0.276, 9.997], [5.762, 9.239, 5.611], [9.728, 8.713, 9.14], [0.793, 2.165, 12.445], [7.976, 3.029, 18.265], [3.349, 6.633, 17.464], [4.589, 9.301, 22.039], [1.087, 5.419, 23.519], [2.836, 1.464, 23.142], [4.618, 8.176, 17.911], [8.084, 4.057, 22.049], [6.328, 5.732, 19.465], [2.837, 6.716, 23.147], [9.827, 5.467, 21.568], [8.089, 7.864, 23.574], [9.825, 0.216, 21.556], [1.087, 7.862, 23.57], [8.044, 9.555, 19.955], [1.086, 4.053, 22.044], [2.857, 4.09, 18.052], [9.608, 9.655, 17.936], [0.927, 9.543, 19.794], [6.34, 8.186, 21.758], [6.337, 1.754, 17.85], [2.836, 5.466, 21.564], [8.05, 1.573, 19.674], [0.844, 8.494, 17.974], [8.084, 2.612, 23.572], [8.086, 9.302, 22.039], [9.833, 2.94, 21.756], [9.893, 5.726, 19.372], [9.836, 8.186, 21.755], [1.086, 9.302, 22.041], [8.081, 0.17, 23.514], [1.036, 4.369, 19.915], [8.066, 8.238, 18.387], [1.296, 2.995, 16.208], [9.832, 1.466, 23.142], [6.335, 2.94, 21.758], [2.821, 0.228, 19.45], [6.338, 5.468, 21.566], [4.433, 1.548, 19.464], [8.134, 6.823, 19.803], [1.126, 2.969, 18.433], [9.719, 7.128, 17.802], [4.588, 0.167, 23.512], [2.838, 2.937, 21.753], [1.087, 2.61, 23.565], [9.796, 0.484, 19.479], [6.334, 0.217, 21.554], [4.587, 7.861, 23.57], [6.553, 9.624, 17.843], [2.837, 8.187, 21.755], [9.912, 1.831, 17.858], [6.338, 6.716, 23.152], [4.682, 9.557, 19.828], [4.691, 3.049, 18.153], [6.334, 1.462, 23.142], [10.181, 1.399, 14.969], [4.628, 4.312, 19.881], [1.078, 0.169, 23.512], [6.284, 0.379, 19.425], [1.091, 1.569, 19.854], [2.949, 5.725, 19.345], [3.234, 0.69, 14.902], [2.823, 9.155, 18.2], [2.39, 1.316, 17.72], [8.083, 5.42, 23.53], [9.835, 6.717, 23.151], [4.583, 2.609, 23.572], [4.587, 4.053, 22.046], [2.834, 0.214, 21.559], [6.316, 4.292, 18.002], [4.586, 5.419, 23.521], [4.603, 6.87, 19.657], [9.896, 4.291, 17.842], [6.446, 7.068, 17.88], [9.859, 3.245, 15.9], [8.25, 5.257, 13.759], [4.04, 9.189, 14.194], [1.212, 6.82, 19.26], [3.259, 9.794, 12.435], [2.92, 5.091, 15.623], [9.755, 1.12, 12.99], [4.165, 4.516, 11.955], [9.762, 4.915, 14.896], [4.723, 8.879, 15.972], [6.316, 4.98, 13.592], [0.665, 7.638, 13.61], [7.984, 2.865, 16.163], [8.146, 4.33, 19.853], [2.264, 3.643, 12.17], [8.507, 7.211, 13.757], [1.461, 0.844, 15.982], [8.724, 3.776, 12.467], [7.14, 0.501, 15.843], [1.156, 9.437, 16.156]]}, "run_times": ["melt and quench of 2 cells with the learned potential PET-MAD, 64 runs (166 atoms): 2,169 to 5,450 s each on 4 vCPUs (AMD EPYC, Intel Xeon).", "r²SCAN relaxation, 127 runs (166 atoms): 110 to 1,096 s each on 16 vCPUs (AMD EPYC, Intel Xeon).", "HSE06 single point, 4 runs (166 atoms): 696 to 1,161 s each on 16 vCPUs (Intel Xeon)."]}